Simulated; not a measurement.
{"formula": "U3O8(OH)2", "space_group": "P-1", "property": "lattice thermal conductivity", "of": {"temperature_K": 300}, "method": {"name": "the phonons' Boltzmann equation with three-phonon, four-phonon and isotope scattering, and wave-like tunnelling between branches, on forces from r²SCAN", "program": "The DFT code, phono3py 4.13 and FourPhonon 1.3, with our own scripts for the force constants", "known_error": "In our tests near 300 K, some in PBEsol, crystals that were too anharmonic for this method or had imaginary modes came out at 0.3 to 4 times the measured value."}, "notes": ["The crystal is taken as perfectly ordered, and any mixing of its elements on one kind of site, as in a solid solution, would usually lower the conductivity, and greatly if their masses differ widely.", "An element's sites are numbered in the order in which the structure lists them.", "Wavevectors q are in the reciprocal axes of the conventional cell.", "The vibrations are calculated without spin–orbit coupling, which can shift them with such heavy atoms.", "The remaining notes are on the crystal's structure and ground state.", "Where empty 5f levels set the gap, that in r²SCAN can be far narrower than a hybrid functional's, and we haven't tested it against measurement.", "With spin–orbit coupling a gap in r²SCAN is usually too narrow, so it needn't be nearer the real one than the gap without."], "caution": "Some of these results are doubtful; see the notes after them.", "values": {"conductivity_W_per_m_K": null}, "structure": {"cell": {"a": 5.53, "b": 5.856, "c": 7.463, "alpha": 74.6, "beta": 72.29, "gamma": 73.58}, "sites": [["U", "1a", 0, 0, 0], ["U", "2i", 0.4487, 0.5616, 0.249], ["O", "2i", 0.0994, 0.9324, 0.2277], ["O", "2i", 0.2124, 0.3776, 0.3385], ["O", "2i", 0.3033, 0.6879, 0.9585], ["O", "2i", 0.3048, 0.6795, 0.5474], ["O", "2i", 0.3084, 0.2427, 0.851], ["H", "2i", 0.116, 0.7024, 0.5918]], "relaxed_in": "r²SCAN", "starting_structure": "a calculated one from the Materials Project"}, "ground_state": {"method": "r²SCAN", "program": "dft", "energy_above_hull_meV_per_atom": 0, "magnetic_order": "none"}, "notes_on_the_results": {"notes": ["The conductivity isn't settled, since the calculation gives its phonons a mean width of 15.2% of their frequencies, counting none as over 100%, which is too wide for the method, whose limit is 8%. That width may be the method's error, since the crystal has stiff bonds, with phonons up to 3583 cm⁻¹, and where such bonds swing, as in a molecular ion, this method can overstate four-phonon scattering. Without four-phonon scattering, whose calculated rates are unsure once they are so high, the mean width would be 2.7%. The fitted force constants give no imaginary phonon.", "The solution itself came to 3.25 W/(m K), as a mean over directions. That and the figures below may be far off, and count as no values. In our tests, crystals that were too anharmonic mostly came out at 0.4 to 0.9 times their measured conductivities, but CuI at 4 times. The force constants were fitted to the forces in 142 randomly displaced supercells, with Born charges found by perturbation theory with r²SCAN.", "By direction, the solution came to 3.96 W/(m K) along a, 2.36 along b and 3.06 along c, and its principal values are 2.14, 2.73 and 4.88. The lowest lies 21° from b.", "The heat capacity is 2.10 MJ/(m³ K). In displacements as large as classical thermal motion's, the cubic forces are 19% of the harmonic ones. The strongest bonds set that figure, which says little of a loosely held atom. Over all the modes, most of which carry little heat, the phonons' widths are on average 15.2% of their frequencies, and would be 2.7% without four-phonon scattering. Four-phonon collisions make 30% of the scattering of those that carry the heat.", "Half of the heat is carried by phonons below 37 cm⁻¹, and nine tenths below 87, in a spectrum that reaches 3583 and whose widest gap runs from 942 to 3558. Half is carried by free paths of over 32 nm, in modes that hold 0.77% of the heat capacity. Half is carried by phonons that are faster than 2.3 km/s, and half by those that live longer than 12 ps. These medians follow whichever modes still carry the heat, so more scattering can raise them. Those figures are of the mean over directions. In the worst one, half of the heat is carried by modes that hold 0.40% of the heat capacity, and the carriers' velocities have a median component that way of 1.5 km/s, and their lifetimes a median of 15 ps. In the best, those are 0.68%, 2.0 km/s and 9.3 ps.", "By frequency, in steps of 20 cm⁻¹ from zero, the shares of the heat are 16, 38, 24, 11, 4, 1, 1 and 0%, with 5% above 160. By branch, counted from the lowest at each wavevector, the first 6 carry 27, 29, 32, 2, 2 and 1%, and the other 39 together 7%.", "These are the 8 modes with the largest shares of the heat on this mesh of 567 wavevectors, each with its number of equivalent wavevectors, its frequency, speed and lifetime, and their joint share: branch 3 at q = (0, 0, 1/7), ×2, 30 cm⁻¹, 4.6 km/s, 38 ps, 3.5%; branch 3 at q = (0, 1/9, 0), ×2, 26 cm⁻¹, 4.6 km/s, 33 ps, 3.0%; branch 2 at q = (0, 0, 1/7), ×2, 15 cm⁻¹, 2.5 km/s, 76 ps, 2.1%; branch 2 at q = (0, 1/9, 0), ×2, 15 cm⁻¹, 3.2 km/s, 44 ps, 1.9%; branch 3 at q = (1/9, 0, 0), ×2, 29 cm⁻¹, 4.2 km/s, 24 ps, 1.9%; branch 1 at q = (0, 1/9, 0), ×2, 12 cm⁻¹, 1.9 km/s, 110 ps, 1.8%; branch 3 at q = (1/9, 1/9, 1/7), ×2, 30 cm⁻¹, 4.1 km/s, 22 ps, 1.7%; branch 1 at q = (0, 0, 1/7), ×2, 11 cm⁻¹, 1.9 km/s, 110 ps, 1.7%. The modes nearest Γ also stand for the longer waves that the mesh misses, so their shares, and those of the lowest frequencies, depend on the mesh. The four-phonon rates are sampled at random, so the lifetime and share of a mode that is scattered mostly that way can be far off.", "It would be 48% higher without four-phonon scattering, the same with one isotope of each element, and the same by relaxation times. Tunnelling between modes gives 15% of it, or 0.50 W/(m K), which is left out of the shares of the heat above. Our own correction for the longest sound waves, which phono3py's mesh samples poorly, gives 13% of the conductivity. In grains of 100 nm, whose walls scatter every phonon, it is 2.37 W/(m K), or 73% as much. That includes 0.50 W/(m K) of tunnelling, which was calculated again with the walls' scattering added to the modes' widths. Of the heat in those grains, tunnelling aside, half is carried below 46 cm⁻¹ and nine tenths below 106, and the lowest three branches carry 83%. With tunnelling, the conductivity within such a grain is 2.96 W/(m K) along a, 1.71 along b and 2.18 along c. Tunnelling isn't calculated again for the mean values without four-phonon scattering and with one isotope of each element, but is held at 0.50 W/(m K).", "By the fitted force constants, the lowest optical mode at Γ is 89 cm⁻¹, with 73% of its kinetic energy on O (23% on O2 and 19% on O5) and 26% on U (26% on U2); and the lowest mode of the waves that double the cell, at q = (0, 0, 1/2), is 26 cm⁻¹, moving the atoms mostly along b, with 82% of its kinetic energy on U (53% on U2 and 29% on U1) and 18% on O. Under 40 cm⁻¹ the fit can be off by tens of cm⁻¹, and can hide a weak instability. A mode can be low because its atoms are heavy, so these shares needn't show which atom is held most loosely.", "At 300 K its phonons are strongly damped. Heat then also shifts their frequencies, which is left out, and can change the value by a third or more. The widths and the four-phonon share may be too high, and the conductivity too low, since the crystal has stiff bonds, with phonons up to 3583 cm⁻¹, and where such bonds swing, as in a molecular ion, this method can overstate four-phonon scattering. Hydrogen's zero-point motion is large, and its effect on the force constants is left out. In our test, r²SCAN gave LiH 1.5 times its measured conductivity, and NaH 3 times a pressed pellet's.", "A separate calculation of its harmonic spectrum, by frozen waves, found no imaginary mode at its own wavevectors.", "The remaining notes are on the crystal's structure and ground state.", "Only estimates put some other structures of this formula higher, so one may still be lower. They rest on stored DFT results in the DFT code's r²SCAN+rVV10, shifted by a fit to the scale of the DFT code's r²SCAN. Only the shift depends on structures that a learned potential relaxed."]}, "run_times": {"this_property": ["Drawing of randomly displaced supercells: 2 s on 4 vCPUs (AMD EPYC).", "r²SCAN single point, 62 runs: from 12 s (45 atoms, 4 k-points) to 33 s (45 atoms, 2×2×2 k-mesh) on 4 vCPUs (AMD EPYC), summing to 25 min.", "r²SCAN single point, 84 runs: from 5 s (75 atoms, 4 k-points) to 27 s (75 atoms, 12 k-points) on 16 vCPUs (AMD EPYC), summing to 19 min.", "r²SCAN DFPT permittivity and Born charges with their ground state (15 atoms, 75 k-points, 144-point k-mesh for the field's response in a reduced basis, 600-point k-mesh for the sum of the electric susceptibility): 3.3 min on 16 vCPUs (AMD EPYC).", "phono3py and FourPhonon, phonon Boltzmann transport with three-phonon scattering and randomly sampled four-phonon processes, after a fit of force constants to given forces (15 atoms, 567 three-phonon q-points): 12 min on 16 vCPUs (AMD EPYC).", "Together these used 11 vCPU-hours."]}}